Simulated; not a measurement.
{"formula": "CePO4", "space_group": "P2_1/c", "property": "relaxed structure and ground state", "method": {"name": "PBE0", "program": "dft", "in_general": "The crystal is relaxed with density functional theory in a plane-wave PAW code, using PBE0, a hybrid functional with a quarter of exact exchange, with spin. DFT starts from a learned potential's guess (PET-MAD or PET-OMat) where that lies near the starting structure, and from the starting structure too where the guess goes far. A few collinear magnetic orders are tried wherever a moment survives, and the relaxation keeps the starting symmetry unless such an order lowers it. All this is at 0 K, for perfectly ordered crystals, without zero-point energy, spin–orbit coupling, a Hubbard U or long-range dispersion forces. Here r²SCAN relaxes each crystal first and searches its magnetic orders. PBE0 then relaxes it again on a coarser k-mesh, and its energy is corrected to the usual mesh by the change that r²SCAN shows between the two. In HSE06, where we tested it, that leaves an error of about 2 meV per atom in an insulator, and up to 20 in a metal. Where both functionals give a crystal no moments and a gap of over 0.15 eV, and r²SCAN shows that the coarser mesh displaces its structure, that is corrected in the same way.", "caveats": ["Elemental Ce has several states of the f electrons in PBE0, and we haven't checked that the lowest is found. So a formation energy is less sure than usual."]}, "notes": ["Ce's 4f electrons are in the valence. Functionals often place such levels poorly, and we haven't tested PBE0 on them.", "Elemental Ce has several states of the f electrons in PBE0, and we haven't checked that the lowest is found. So a formation energy is less sure than usual."], "structure": {"cell": {"a": 6.464, "b": 7.049, "c": 8.202, "beta": 125.94}, "sites": [["Ce", "4e", 0.1875, 0.1584, 0.286], ["P", "4e", 0.3056, 0.6618, 0.1949], ["O", "4e", 0.1153, 0.6707, 0.6174], ["O", "4e", 0.1899, 0.5059, 0.2491], ["O", "4e", 0.3337, 0.6033, 0.0283], ["O", "4e", 0.4214, 0.2129, 0.1288]], "relaxed_in": "PBE0", "starting_structure": "a measured one from the Crystallography Open Database", "before_relaxation": {"space_group": "P2_1/c", "cell": {"a": 6.465, "b": 7.016, "c": 8.215, "beta": 126.52}, "sites": [["Ce", "4e", 0.1817, 0.1591, 0.2818], ["P", "4e", 0.3077, 0.6635, 0.1953], ["O", "4e", 0.1171, 0.668, 0.6189], ["O", "4e", 0.195, 0.5055, 0.2492], ["O", "4e", 0.3297, 0.6054, 0.0255], ["O", "4e", 0.416, 0.2164, 0.1268]]}}, "values": {"volume_Å3_per_atom": 12.61, "density_g_per_cm3": 5.16, "formation_energy_eV_per_atom": -3.199, "band_gap_eV": 5.47, "least_direct_gap_eV": 5.47, "magnetic_order": "ferromagnetic", "net_spin_moment_μB_per_formula_unit": 1.0, "largest_atomic_spin_moment_μB": 0.95}, "measured": ["Measured at an unlisted temperature: a = 6.465 Å, b = 7.016 Å, c = 8.215 Å and β = 126.52° (Ni et al., American Mineralogist 80, 21, 1995; COD 9001648). The relaxed volume is 1.0% larger. In the measured cell, the relaxed fractional coordinates put every atom within 0.04 Å of its measured place."], "notes_on_the_results": {"notes": ["Relaxed CePO₄: space group P2_1/c, 24 atoms in the primitive cell, 12.61 Å³ per atom, 5.16 g/cm³", "Neighbours: Ce has 9 O at 2.45 to 2.78 Å [1 more O at 3.26 Å]. P has 4 O (2 at 1.53, 1 at 1.54 and 1 at 1.55 Å). O1 has 1 P at 1.55 Å and 3 Ce (1 at 2.60, 1 at 2.68 and 1 at 2.78 Å). O2 has 1 P at 1.53 Å and 2 Ce at 2.47 and 2.52 Å. O3 has 1 P at 1.54 Å and 2 Ce at 2.46 and 2.55 Å. O4 has 1 P at 1.53 Å and 2 Ce at 2.45 and 2.53 Å.", "Formation energy: −3.199 eV per atom, from double hcp Ce (space group P6_3/mmc, ferromagnetic in the lowest state that our search found in PBE0; PBE0 puts this form 16 meV per atom lower than fcc Ce), black P (space group Cmce; measured enthalpies usually start from red P or else from white P, which lies higher) and O₂ molecules.", "Magnetism: undecided, since PBE0 can't rank its best parallel and opposed orders. The results here are for the one that is ferromagnetic, with a net moment of 1.00 μB per formula unit (μ₀M = 0.154 T). The moments within atomic spheres, whose radii are about 0.4 of each atom's shortest bond and so grow with it, are Ce 0.95 μB. r²SCAN searched the magnetic orders from 14 collinear starts, and its best with opposed spins was then relaxed in PBE0 too. In PBE0 that lies within 0.1 meV per Ce of parallel spins, which is too little to rank them. r²SCAN favours opposed spins, so an order that wasn't run in PBE0 may lie lower than either. So that difference isn't given as the energy between orders. In r²SCAN itself, the best order with opposed spins lies 1.2 meV per Ce below parallel spins.", "r²SCAN had relaxed the crystal to 12.59 Å³ per atom.", "Band gap (PBE0): 5.47 eV, direct, at the zone-boundary point k = (0.5, 0, 0). Both edges belong to the majority spin. The valence bands are as high at the zone-boundary point k = (0.5, 0.5, −0.5), to within 0.01 eV. On this structure r²SCAN's gap is 0.95 eV, and direct. Here k is in the reciprocal axes of the conventional cell."]}, "run_times": {"this_calculation": ["The learned potential PET-MAD, first guess at the structure, which DFT may not use (24 atoms): 14 s on 4 vCPUs (AMD EPYC).", "r²SCAN single point, 23 runs (spin-polarised): from 18 s (24 atoms, 40 k-points, light settings) to 17 min (24 atoms, 126 k-points) on 16 vCPUs, summing to 65 min.", "r²SCAN single point, 2 runs (24 atoms): 53 s (40 k-points, light settings) and 2.7 min (24 k-points, spin-polarised) on 4 vCPUs (Intel Xeon).", "r²SCAN relaxation, with its SCF unconverged (24 atoms, 60 k-points, spin-polarised): 1.7 min on 16 vCPUs (AMD EPYC).", "r²SCAN relaxation (24 atoms, 60 k-points, spin-polarised, 7 steps): 6.3 min on 16 vCPUs (AMD EPYC).", "r²SCAN single point, with its SCF unconverged (24 atoms, 126 k-points, spin-polarised): 13 min on 16 vCPUs (Intel Xeon).", "PBE0 single point, 3 runs (24 atoms, 24 k-points, spin-polarised): 6.8 to 18 min each on 16 vCPUs, summing to 36 min.", "PBE0 single point, 2 runs (48 atoms, 12 k-points, spin-polarised): 16 to 41 min each on 32 vCPUs.", "PBEsol+U single point, 4 runs (spin-polarised): from 22 s (24 atoms, 8 k-points) to 3.9 min (48 atoms, 4 k-points) on 4 vCPUs (AMD EPYC), summing to 7.0 min.", "PBEsol+U search for the lowest filling of the orbitals, 2 runs (spin-polarised, light settings): 99 s (24 atoms, 8 k-points) and 8.4 min (48 atoms, 4 k-points) on 4 vCPUs (AMD EPYC).", "PBE0 relaxation (24 atoms, 24 k-points, spin-polarised, 6 steps): 38 min on 16 vCPUs (AMD EPYC).", "PBE0 relaxation (48 atoms, 12 k-points, spin-polarised, 6 steps): 2.1 h on 32 vCPUs (Intel Xeon).", "r²SCAN single point with band energies, 2 runs (24 atoms, 126 k-points, spin-polarised): 2.3 min (bands at 42 k-points) and 3.1 min (bands at 163 k-points) on 16 vCPUs (AMD EPYC).", "PBE0 single point with band energies (24 atoms, 24 k-points, bands at 2 k-points, spin-polarised): 8.6 min on 16 vCPUs (AMD EPYC).", "Together these used 146 vCPU-hours."]}}